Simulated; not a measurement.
{"formula": "BiCuOTe", "space_group": "P4/nmm", "property": "surface energy and work function", "of": {"face": "(1 0 0)", "termination": "BiCuOTe, with BiCuOTe at 2.01 Å beneath it as cut"}, "method": {"name": "r²SCAN on a slab", "program": "dft", "known_error": "In our r²SCAN tests, work functions were 0.2 eV too low on average and up to 0.7 (37 faces of 16 crystals), and five elements' mean surface energies within 21% of measurement; compounds' are untested."}, "notes": ["The surface stress is rough: in our test on one face of a metal, it went from 0.8 to 1.9 N/m with the mesh and the thickness.", "The cut breaks 5.2 Bi–O (2.35 Å), 5.2 Cu–Cu (2.85 Å) and 5.2 Cu–Te (2.65 Å) bonds per nm², besides 10.3 Bi–Te (3.42 Å) contacts, for the two new faces together.", "The slab is bare and stoichiometric. A learned potential (PET-OMat) chose its cut and starting positions, from which r²SCAN relaxed it, with its middle held. A reconstruction may have been missed, and no other thickness was tried.", "The values leave out spin–orbit coupling.", "The remaining notes are on the crystal's structure and ground state.", "r²SCAN puts Cu's and Ag's filled d levels too high, so such a compound's gap is typically 0.6 to 1.1 eV too narrow, and can close."], "caution": "Some of these results are doubtful; see the notes after them.", "structure": {"origin_choice": 2, "cell": {"a": 4.026, "c": 9.644}, "sites": [["Bi", "2c", 0.25, 0.25, 0.3741], ["Cu", "2a", 0.75, 0.25, 0], ["O", "2b", 0.75, 0.25, 0.5], ["Te", "2c", 0.25, 0.25, 0.8219]], "relaxed_in": "r²SCAN", "starting_structure": "a calculated one from the Materials Project", "slab": {"atoms": 24, "thickness_A": 12.1, "surface_cell": {"a": 4.03, "b": 9.64, "gamma": 90.0}}}, "values": {"surface_energy_J_per_m2": 0.36, "work_function_eV": null, "tensile_surface_stress_averaged_over_directions_N_per_m": 0.1, "outer_atoms_move_out_from_slab_middle_A": {"Bi": -0.21, "Cu": -0.58, "O": -0.13, "Te": 0.2}}, "ground_state": {"method": "r²SCAN", "program": "dft", "energy_above_hull_meV_per_atom": 24, "magnetic_order": "none"}, "notes_on_the_results": {"notes": ["The crystal has next to no gap, but the slab has one of 0.21 eV, and its Fermi level is taken at the middle of that. So its levels are unreliable, and aren't given as values.", "The atoms of so soft a crystal can stay where the learned potential left them, with forces under the limit, so the outer atoms' moves are unsure."]}, "run_times": {"this_property": ["The learned potential PET-OMat, first guess at the structure, which DFT may not use (8 atoms): 15 s on 4 vCPUs (AMD EPYC).", "The learned potential PET-OMat, screening and relaxations of candidate slabs, 3 runs (at most 112 atoms): from 40 s (1 face) to 5.5 min (12 faces) on 16 vCPUs (AMD EPYC), summing to 7.1 min.", "r²SCAN relaxation in a fixed cell (32 atoms, 27 k-points, cell with vacuum, 6 steps): 1.7 min on 4 vCPUs (Intel Xeon 6975P-C).", "r²SCAN relaxation in a fixed cell, 3 runs (24 atoms, 36 k-points, cell with vacuum, 6 steps): 38 to 44 s each on 16 vCPUs (AMD EPYC), summing to 2.0 min.", "r²SCAN single point, 4 runs: from 42 s (8 atoms, 1,512 k-points) to 2.9 min (32 atoms, 70 k-points, cell with vacuum) on 4 vCPUs (Intel Xeon), summing to 6.4 min.", "r²SCAN single point, 3 runs (24 atoms, 84 k-points, cell with vacuum): 33 to 40 s each on 16 vCPUs (AMD EPYC), summing to 1.8 min.", "r²SCAN single point with band energies (24 atoms, 84 k-points, bands at 21 k-points, cell with vacuum): 47 s on 16 vCPUs (AMD EPYC).", "Together these used 3.7 vCPU-hours.", "These runs were for 4 cuts of its faces together."]}}